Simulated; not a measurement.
{"formula": "Hf6MnSb2", "space_group": "P-62m", "property": "relaxed structure and formation energy", "method": {"name": "r²SCAN", "program": "dft", "known_error": "On magnetic metals in our tests, it missed measured formation enthalpies by 0.08 eV per atom and volumes by 2% on average. Its competing phases and elements may have used any of our builds. Put on one zero, their energies agreed within 0.13 meV per atom in nine of ten, but about one magnetic run in fifty ended in another state."}, "notes": ["A learned potential took the relaxation's first steps, and DFT finished it. No distortion of lower symmetry was looked for, except any that an order of spins or orbitals brings, so the crystal may be unstable against one.", "The values with spin–orbit coupling rest on a further run, with no atom moved and the spins started along c. All the others leave it out.", "The hull is built from a list of measured and predicted phases of these elements, in the same method. Most of those were relaxed by a learned potential and then loosely by DFT, which in a few left the potential's cell as it was.", "In our tests the cohesive energies of 22 transition metals missed by 0.4 eV per atom on average, and a compound carries its elements' errors in proportion.", "The states at the Fermi level are averaged over about 0.1 eV.", "A label such as Hf1 counts that element's sites, in the structure's order.", "Our list of phases has no other structure of this formula, so none was compared.", "r²SCAN can give a metal moments that are too large, or that the real one lacks, and can choose the wrong order."], "values": {"formation_energy_eV_per_atom": -0.432, "energy_above_hull_meV_per_atom": 0, "cohesive_energy_eV_per_atom": 5.6, "band_gap_eV": 0.0, "states_at_fermi_level_per_eV_per_atom": 0.41, "unenhanced_sommerfeld_coefficient_mJ_per_K2_per_mol_of_atoms": 0.97, "density_g_per_cm3": 12.1, "volume_Å3_per_atom": 20.89, "magnetic_order": "antiferromagnetic", "kind_of_order_is_decided_in_this_method": true, "net_moment_μB_per_formula_unit": 0.0, "formation_energy_with_spin_orbit_eV_per_atom": -0.436, "band_gap_with_spin_orbit_eV": 0.0, "states_at_fermi_level_with_spin_orbit_per_eV_per_atom": 0.44, "dimensions_of_bonding": 3, "is_polar": false, "nearest_neighbours_Å": {"Hf–Mn": 2.62, "Hf–Sb": 2.97}, "neighbours": {"Hf1": "4 Sb at 2.99 Å, 1 Mn at 3.04 Å and 8 Hf (4 at 3.23, 2 at 3.33 and 2 at 3.70 Å)", "Hf2": "2 Mn at 2.62 Å (90° apart), 2 Sb at 2.97 Å and 10 Hf at 3.21 to 3.70 Å", "Mn": "9 Hf (6 at 2.62 and 3 at 3.04 Å)", "Sb": "9 Hf (3 at 2.97 and 6 at 2.99 Å)"}, "shortest_distances_of_other_pairs_Å": {"Mn–Mn": 3.7, "Sb–Sb": 3.7}, "lowest_mixture_of_other_formulas": [{"formula": "Hf3Sb", "space_group": "I-4", "share_of_atoms": 0.593, "formation_energy_eV_per_atom": -0.439, "structure_is_from": "the Materials Project"}, {"formula": "Hf5MnSb2", "space_group": "I4/mcm", "share_of_atoms": 0.296, "formation_energy_eV_per_atom": -0.452, "structure_is_from": "the Materials Project"}, {"formula": "HfMn2", "space_group": "P6_3/mmc", "share_of_atoms": 0.111, "formation_energy_eV_per_atom": -0.192, "structure_is_from": "the Materials Project"}], "energy_above_that_mixture_meV_per_atom": -17}, "structure": {"cell": {"a": 7.664, "c": 3.696}, "sites": [["Hf", "3f", 0.3961, 0, 0], ["Hf", "3g", 0.7583, 0, 0.5], ["Mn", "1a", 0, 0, 0], ["Sb", "2d", "1/3", "2/3", 0.5]], "relaxed_in": "r²SCAN", "before_relaxation": {"source": "a calculated one from the Open Quantum Materials Database", "space_group": "P-62m", "cell": {"a": 7.73, "c": 3.614}, "sites": [["Hf", "3f", 0.3934, 0, 0], ["Hf", "3g", 0.7599, 0, 0.5], ["Mn", "1a", 0, 0, 0], ["Sb", "2d", "1/3", "2/3", 0.5]]}}, "notes_on_the_results": {"notes": ["The formation energy is relative to hcp Hf, antiferromagnetic δ-Mn (lower in r²SCAN than its usual form) and rhombohedral Sb.", "The relaxed crystal is itself among the listed phases, one built by analogy with a form of Hf₆FeSb₂."]}, "run_times": {"relaxation_and_ground_state": ["The learned potential PET-OMat, first guess at the structure, which DFT may not use (9 atoms): 10 s on 4 vCPUs (AMD EPYC).", "r²SCAN single point, 10 runs: from 15 s (9 atoms, 250 k-points, light settings) to 70 s (9 atoms, 637 k-points, spin-polarised) on 4 vCPUs (AMD EPYC), summing to 7.0 min.", "r²SCAN single point, 7 runs (spin-polarised): from 34 s (18 atoms, 180 k-points, light settings) to 4.4 min (36 atoms, 144 k-points, light settings) on 16 vCPUs, summing to 12 min.", "r²SCAN relaxation, 2 runs (spin-polarised): 31 s (9 atoms, 275 k-points, 7 steps) and 44 s (18 atoms, 112 k-points, 5 steps) on 16 vCPUs (AMD EPYC).", "r²SCAN single point with band energies (18 atoms, 312 k-points, bands at 128 k-points, spin-polarised): 2.6 min on 16 vCPUs (AMD EPYC).", "r²SCAN single point with density of states (18 atoms, 64 k-points, 512-point k-mesh for the density of states, spin-polarised): 61 s on 16 vCPUs (AMD EPYC).", "r²SCAN+SOC single point with density of states (18 atoms, 64 k-points, 512-point k-mesh for the density of states): 3.3 min on 16 vCPUs (AMD EPYC).", "Together these used 5.9 vCPU-hours."]}}